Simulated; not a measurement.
{"formula": "C13H15AlN2", "space_group": "P-1", "property": "orbital make-up of the electronic states", "method": {"name": "r²SCAN+rVV10, with Löwdin's projections of the states", "program": "our DFT code", "known_error": "In our tests on 61 crystals, our DFT code and VASP agreed within 0.05 eV on a centre and 1 point on a share nine times in ten, but another choice of orbitals often changes a share by 10 to 60% of itself, and typically moves a centre by 0.1 eV, or by 0.3 for an early metal's d and 0.7 for a metal's p."}, "notes": ["Our DFT code projects the states on free atoms' orbitals, made orthogonal by Löwdin's method, and our own script averages over energy, so counts and shares are approximate.", "A shell's centre is the mean energy of the middle 80% of its filled states, over all its element's atoms, and its marks are the means around their 10% and 90% points. Its count includes its share of the bonds, so a formally empty shell has one too.", "What a shell has below the lowest energy that is counted, as in the 2s bands of N, O and F, is left out, so its count can be short.", "Energies are from the valence-band top, and states are counted down to −12 eV. A shell may have gaps between its marks, so its centre is a mean and needn't be a level. Weight in a distant band can pull a mark far out, and the centre too.", "The shares of the highest filled and the lowest empty state are means over any states that are degenerate with them. Those within 0.3 eV can differ, since a flatter band nearby can outweigh that state.", "The rest of the states lies in shells that aren't named, such as most elements' outer s, or in no orbital, as between the atoms.", "The remaining notes are on the crystal's structure and ground state.", "In a crystal of molecules, the gap in r²SCAN+rVV10 was typically 35 to 45% narrower than by G₀W₀ in our tests."], "structure": {"cell": {"a": 7.855, "b": 8.55, "c": 9.358, "alpha": 107.18, "beta": 109.04, "gamma": 91.71}, "sites": [["N", "2i", 0.0387, 0.2095, 0.0287], ["N", "2i", 0.1704, 0.0257, 0.8701], ["H", "2i", 0.0113, 0.6984, 0.6948], ["H", "2i", 0.0235, 0.3785, 0.8251], ["H", "2i", 0.1281, 0.2889, 0.5929], ["H", "2i", 0.157, 0.5371, 0.5423], ["H", "2i", 0.2089, 0.0758, 0.2944], ["H", "2i", 0.2595, 0.022, 0.5412], ["H", "2i", 0.2987, 0.6261, 0.834], ["H", "2i", 0.2797, 0.8604, 0.7258], ["H", "2i", 0.3186, 0.4285, 0.0583], ["H", "2i", 0.3893, 0.9552, 0.3123], ["H", "2i", 0.42, 0.6761, 1.0391], ["H", "2i", 0.4072, 0.721, 0.5395], ["H", "2i", 0.3984, 0.1327, 0.2537], ["H", "2i", 0.4749, 0.7934, 0.9321], ["H", "2i", 0.4827, 0.6622, 0.2939], ["Al", "2i", 0.2018, 0.8884, 0.0145], ["C", "2i", 0.0835, 0.2658, 0.8002], ["C", "2i", 0.099, 0.1689, 0.8995], ["C", "2i", 0.0937, 0.383, 0.3005], ["C", "2i", 0.1414, 0.2151, 0.6713], ["C", "2i", 0.1344, 0.3482, 0.1595], ["C", "2i", 0.1896, 0.5158, 0.4347], ["C", "2i", 0.2141, 0.0671, 0.6416], ["C", "2i", 0.2249, 0.9764, 0.7429], ["C", "2i", 0.2776, 0.4525, 0.1615], ["C", "2i", 0.308, 0.0253, 0.2405], ["C", "2i", 0.3289, 0.6195, 0.434], ["C", "2i", 0.3597, 0.73, 0.9446], ["C", "2i", 0.3719, 0.5854, 0.2964]], "relaxed_in": "r²SCAN+rVV10", "starting_structure": "a measured one from the Crystallography Open Database"}, "values": {"filled_shells": {"N 2p": {"electrons_per_atom": 3.6, "centre_eV": -5.27, "lower_mark_eV": -9.5, "upper_mark_eV": -1.3}, "H 1s": {"electrons_per_atom": 0.6, "centre_eV": -5.66, "lower_mark_eV": -9.6, "upper_mark_eV": -3.7}, "Al 3p": {"electrons_per_atom": 1.0, "centre_eV": -3.21, "lower_mark_eV": -7.8, "upper_mark_eV": -1.3}, "C 2p": {"electrons_per_atom": 2.9, "centre_eV": -5.01, "lower_mark_eV": -9.3, "upper_mark_eV": -1.7}}, "shares_within_0.3_eV_of_the_valence_band_top_percent": {"C 2p": 59, "N 2p": 38, "Al 3p": 1, "H 1s": 1, "the rest": 2}, "shares_within_0.3_eV_of_the_conduction_band_bottom_percent": {"C 2p": 70, "N 2p": 22, "Al 3p": 1, "H 1s": 1, "the rest": 6}, "shares_of_the_highest_filled_state_percent": {"C 2p": 59, "N 2p": 38, "H 1s": 1, "the rest": 2}, "shares_of_the_lowest_empty_state_percent": {"C 2p": 70, "N 2p": 22, "Al 3p": 2, "H 1s": 1, "the rest": 6}}, "ground_state": {"method": "r²SCAN+rVV10", "program": "our DFT code", "energy_above_hull_meV_per_atom": 198, "magnetic_order": "none"}, "notes_on_the_results": {"notes": ["The remaining notes are on the crystal's structure and ground state.", "Its volume ends 6% smaller than in the measured structure from which it began. The calculation leaves out thermal and zero-point expansion."]}, "run_times": {"this_property": ["Our DFT code, r²SCAN+rVV10 single point with density of states (62 atoms, 36 k-points, 392-point k-mesh for the density of states): 99 s on 16 vCPUs (AMD EPYC)."]}}